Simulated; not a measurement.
{"formula": "Ba2EuNbO6", "space_group": "Fm-3m", "property": "orbital make-up of the electronic states", "method": {"name": "r²SCAN, with Löwdin's projections of the states", "program": "our DFT code", "known_error": "In our tests on 61 crystals, our DFT code and VASP agreed within 0.05 eV on a centre and 1 point on a share nine times in ten, but another choice of orbitals often changes a share by 10 to 60% of itself, and typically moves a centre by 0.1 eV, or by 0.3 for an early metal's d and 0.7 for a metal's p."}, "notes": ["Our DFT code projects the states on free atoms' orbitals, made orthogonal by Löwdin's method, and our own script averages over energy, so counts and shares are approximate.", "A shell's centre is the mean energy of the middle 80% of its filled states, over all its element's atoms, and its marks are the means around their 10% and 90% points. Its count includes its share of the bonds, so a formally empty shell has one too.", "What a shell has below the lowest energy that is counted, as in the 2s bands of N, O and F, is left out, so its count can be short.", "Energies are from the valence-band top, and states are counted down to −12 eV, or −17 for Ba 5p. A shell may have gaps between its marks, so its centre is a mean and needn't be a level. Weight in a distant band can pull a mark far out, and the centre too.", "The shares of the highest filled and the lowest empty state are means over any states that are degenerate with them. Those within 0.3 eV can differ, since a flatter band nearby can outweigh that state.", "The rest of the states lies in shells that aren't named, such as most elements' outer s, or in no orbital, as between the atoms. Most metals' empty p shells aren't projected on, so their neighbours' counts and shares take in part of that weight.", "The empty d shell of Ba is projected on for the shares, and not for the counts.", "The d shells of Ba and Eu are wide enough to take in part of the neighbours' states, so their weight in the filled states can be too high.", "These states are calculated without spin–orbit coupling, which would split Ba 5p and Eu 4f.", "The remaining notes are on the crystal's structure and ground state.", "A real form can lie above another if it is made at high pressure or temperature. DFT can also misrank two forms, as r²SCAN puts rutile above anatase, and hcp Co above bcc.", "r²SCAN puts Eu's filled 4f levels too high, which narrows the gap of a compound of divalent Eu or closes it, and its volume can be 5% too small. It also binds trivalent Eu too weakly, by about 0.6 eV for each Eu atom beyond its usual error, in our test against measurement.", "Beside the open 4f shell of trivalent Ce, Eu or Yb, the gap in r²SCAN usually opens at the 4f levels, and was 4 to 8 times too narrow in our tests on five oxides.", "r²SCAN can choose the wrong magnetic order, or give one to a crystal that really has none."], "caution": "The crystal's structure or ground state is in some doubt; see the notes after the results.", "values": {"filled_shells": {"Ba 5p": {"electrons_per_atom": 5.9, "centre_eV": -11.73, "lower_mark_eV": -11.9, "upper_mark_eV": -11.3}, "Eu 5d": {"electrons_per_atom": 1.4, "centre_eV": -3.1, "lower_mark_eV": -6.9, "upper_mark_eV": -1.8}, "Eu 4f": {"electrons_per_atom": 6.2, "centre_eV": -0.92, "lower_mark_eV": -2.1, "upper_mark_eV": -0.2}, "Nb 4d": {"electrons_per_atom": 2.5, "centre_eV": -3.96, "lower_mark_eV": -4.6, "upper_mark_eV": -3.4}, "O 2p": {"electrons_per_atom": 5.0, "centre_eV": -2.41, "lower_mark_eV": -4.1, "upper_mark_eV": -1.1}}, "shares_within_0.3_eV_of_the_valence_band_top_percent": {"Eu 4f": 76, "O 2p": 21, "Nb 4d": 1, "the rest": 2}, "shares_within_0.3_eV_of_the_conduction_band_bottom_percent": {"Eu 4f": 86, "O 2p": 11, "Nb 4d": 1, "the rest": 2}, "shares_of_the_highest_filled_state_percent": {"Eu 4f": 58, "O 2p": 38, "Ba 5d": 1, "the rest": 2}, "shares_of_the_lowest_empty_state_percent": {"Eu 4f": 92, "O 2p": 4, "Nb 4d": 2, "the rest": 2}, "other_spins_edge_below_the_valence_band_top_eV": 0.79, "other_spins_edge_above_the_conduction_band_bottom_eV": 2.32, "top_and_bottom_have_opposite_spins": false}, "structure": {"cell": {"a": 8.538}, "sites": [["Ba", "8c", 0.25, 0.25, 0.25], ["Eu", "4a", 0, 0, 0], ["Nb", "4b", 0.5, 0.5, 0.5], ["O", "24e", 0.2665, 0, 0]], "relaxed_in": "r²SCAN", "starting_structure": "a calculated one from the Materials Project"}, "ground_state": {"method": "r²SCAN", "program": "our DFT code", "energy_above_hull_meV_per_atom": 7, "magnetic_order": "ferromagnetic", "kind_of_order_is_decided_in_this_method": false}, "notes_on_the_results": {"notes": ["The highest energy at which Ba 5p holds most of the states is −11.54 eV, and the next band begins 6.80 eV above that.", "The remaining notes are on the crystal's structure and ground state.", "The crystal lies 7 meV per atom above another structure of this formula, one from the Materials Project in space group I4/m.", "Its Eu has a moment of about 6 μB, which marks it as trivalent, or nearly so. The real trivalent ion has no moment in its ground state, since its orbital moment, which is left out here, cancels its spin. r²SCAN also puts its one empty majority-spin 4f level at or just above the Fermi level, which closes any real gap or makes it far too narrow.", "The magnetic order is undecided, since the lowest states are too close to rank with confidence.", "The gap depends on the order: in r²SCAN and on the same k-points, another state, with opposed spins and no net moment, has a gap that is 0.06 eV wider.", "A distortion to a lower symmetry strains the crystal by up to 0.5% and shifts atoms by up to 0.01 Å, which is averaged out in the structure that is given."]}, "run_times": {"this_property": ["Our DFT code, r²SCAN single point with density of states, 2 runs (10 atoms, 6×6×6 k-mesh, 11×11×11 k-mesh for the density of states, spin-polarised): 27 to 31 s each on 16 vCPUs (AMD EPYC).", "Of these, the runs added for the analysis of the shells (methods run: r²SCAN) used 7.2 vCPU-minutes.", "Of these, the runs added for the analysis of the band edges (methods run: r²SCAN) used 8.3 vCPU-minutes.", "A calculation may also rest on runs that weren't added for it."]}}